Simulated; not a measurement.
{"formula": "K2UBr4F2", "space_group": "C2/m", "property": "band gap", "method": {"name": "HSE06, without phonons or spin–orbit coupling", "program": "dft", "known_error": "We have no test on such magnets, and in our tests on four magnetic dioxides of actinides HSE06 missed the measured gap by 0.3 eV on average."}, "notes": ["The least direct gap is taken within one spin.", "Spin–orbit coupling, which is left out, splits a partly filled f shell, and may change this gap markedly.", "Coordinates of k are in the reciprocal axes of the conventional cell.", "The remaining notes are on the crystal's structure and ground state.", "The ground state's moments on uranium are the spins alone, without the orbital moments that spin–orbit coupling brings. The real moments on uranium, and their order, may be quite different, or they may vanish.", "r²SCAN+U can choose the wrong magnetic order, or give one to a crystal that really has none."], "caution": "The crystal's structure or ground state is in some doubt; see the notes after the results.", "structure": {"cell": {"a": 11.964, "b": 7.999, "c": 5.643, "beta": 99.57}, "sites": [["K", "4i", 0.3258, 0, 0.678], ["U", "2a", 0, 0, 0], ["Br", "8j", 0.1111, 0.2606, 0.7855], ["F", "4i", 0.1362, 0, 0.2811]], "relaxed_in": "r²SCAN+U (U = 1 eV on uranium)", "starting_structure": "a calculated one from the Alexandria database"}, "values": {"band_gap_eV": 3.37, "gap_type": "indirect", "valence_top_at": "zone-boundary point k = (0, 0, 0.5)", "conduction_bottom_at": "zone-boundary point k = (1, 0, 0)", "least_direct_gap_eV": 3.4, "least_direct_gap_at": "zone-boundary point k = (0, 0, 0.5)", "band_gap_with_spin_orbit_eV": null, "sizes_of_the_largest_moments_within_atomic_spheres_μB": {"U": 1.59}}, "ground_state": {"method": "r²SCAN+U", "program": "dft", "energy_above_hull_meV_per_atom": 45, "band_gap_eV": 2.06, "band_gap_with_spin_orbit_eV": 1.87, "magnetic_order": "ferromagnetic", "kind_of_order_is_decided_in_this_method": false}, "notes_on_the_results": {"notes": ["Both edges belong to the majority spin.", "HSE06 with spin–orbit coupling isn't set up here for magnets. The change that the coupling makes in r²SCAN+U would leave a gap of 3.18 eV, but what it does to this partly filled shell there needn't hold in HSE06.", "The remaining notes are on the crystal's structure and ground state.", "The magnetic order is undecided, since the lowest states are too close to rank with confidence.", "The gap depends on the order: in r²SCAN+U and on the same k-points, another state, with opposed spins and no net moment, has a gap that is 0.06 eV wider."]}, "run_times": {"this_property": ["HSE06 single point with band energies, 2 runs (9 atoms, 36 k-points, bands at 5 k-points, spin-polarised): 3.8 to 7.1 min each on 16 vCPUs (Intel Xeon).", "PBEsol+U single point, 2 runs (9 atoms, 9 k-points, spin-polarised): 9 to 52 s each on 4 vCPUs (Intel Xeon).", "PBEsol+U search for the lowest filling of the orbitals (9 atoms, 9 k-points, spin-polarised, light settings): 70 s on 4 vCPUs (Intel Xeon).", "Together these used 3.0 vCPU-hours."]}}